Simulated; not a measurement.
{"formula": "Rb2BaO2", "space_group": "P-3m1", "property": "refractive index and optical absorption", "method": {"name": "r²SCAN+rVV10 by independent particles, moved to HSE06's gap, without excitons, local fields, phonons or spin–orbit coupling", "program": "dft", "known_error": "In our tests on 54 crystals with direct gaps over 1.2 eV, it missed the refractive index measured below the gap by 3% on average, while Abbe numbers were about a quarter too high, and absorption near the edge was often only half the measured."}, "notes": ["Local fields would lower the index and the absorption most for light polarised perpendicular to its layers. In our tests on four layered semiconductors, that index less the one within the layers was 0.2 to 0.6 too high, so a large birefringence may be half the real one, and a small one many times too small or of the wrong sign.", "The onsets share the error of HSE06's gap. In our tests on 150 semiconductors to which it gave 1 to 4 eV, HSE06 missed the measured gap by 0.3 eV on average, and was up to about 1 eV too narrow in ionic ones.", "The remaining notes are on the crystal's structure and ground state.", "The gap in r²SCAN+rVV10 is typically 20 to 30% too narrow, by our tests."], "caution": "Some of these results are doubtful; see the notes after them.", "values": {"refractive_index_at_long_wavelengths": 1.9, "electronic_permittivity": 3.62, "refractive_index_at_589_nm": 2.01, "birefringence_at_long_wavelengths": 0.007, "birefringence_at_589_nm": 0.002, "abbe_number": null, "onset_of_direct_absorption_at_1_per_μm_eV": 2.85, "onset_above_band_gap_eV": 0.43, "onset_of_direct_absorption_at_10_per_μm_eV": 3.28, "direct_absorption_at_589_nm_per_μm": 0, "efficiency_of_an_ideal_solar_cell_0.5_μm_thick_by_direct_absorption_percent": 5.2}, "structure": {"cell": {"a": 4.031, "c": 8.594}, "sites": [["Rb", "2d", "1/3", "2/3", 0.3347], ["Ba", "1a", 0, 0, 0], ["O", "2d", "1/3", "2/3", 0.8221]], "relaxed_in": "r²SCAN+rVV10", "starting_structure": "a calculated one from the Alexandria database"}, "ground_state": {"method": "r²SCAN+rVV10", "program": "dft", "energy_above_hull_meV_per_atom": 48, "magnetic_order": "none"}, "notes_on_the_results": {"notes": ["Every transition is moved up by 0.86 eV, which makes the least direct gap 2.83 eV, as in HSE06. The band gap in HSE06 is 2.41 eV, and without phonons nothing is absorbed between the two.", "The transition across r²SCAN+rVV10's least direct gap, at Γ, is allowed: its Kane energy 2|p|²/m is 1.78 eV, as a mean over polarisations (2.7 across c and 0.00 along c). That is summed over the 2 transitions within about 0.03 eV of the lowest.", "Some polarisation reaches 1 per μm at 2.84 eV, and at 3.10 eV all of them do, a spread of 0.27 eV. By axis, it is first reached at 2.84 eV across c and 3.10 eV along c.", "Up to 10 eV, the mean ε₂, smoothed by 0.1 eV, has 7 peaks, of which the lowest in energy and the most prominent are 3.5 at 4.1 eV, 2.1 at 4.7 eV, 1.9 at 5.7 eV and 3.2 at 9.4 eV.", "The mean index rises by 0.1180 from 656 to 486 nm, for an Abbe number of 8.6, which doesn't count, since with phonons the crystal would absorb some of that light across its indirect gap.", "Sunlight (AM1.5G) offers 7.3 mA/cm² above the band gap of 2.41 eV, of which a film 500 nm thick on a mirror, with no reflection at its front, absorbs 2.7 by direct transitions. With only the radiative loss of a perfect absorber with that gap, a film's efficiency would be 5.2%. With so indirect a gap a real film also absorbs with a phonon's help, as silicon does, and could be far more efficient.", "The remaining notes are on the crystal's structure and ground state.", "The crystal's relaxation moved far from the starting structure.", "The crystal's relaxation began in space group C2/m with 5 atoms in the primitive cell, and ended within 0.03 Å of the higher symmetry of space group P-3m1.", "Another structure of this formula, one from Alexandria in space group P2_1/c, lies 14 meV per atom below the crystal."]}, "run_times": {"this_property": ["HSE06 single point with band energies (5 atoms, 72 k-points, bands at 1 k-point): 5 s on 16 vCPUs (Intel Xeon).", "r²SCAN+rVV10 single point with independent-particle optics (5 atoms, 196 k-points, 48 bands, k·p interpolation between the k-points): 19 s on 4 vCPUs (Intel Xeon).", "r²SCAN+rVV10 single point with independent-particle optics (5 atoms, 196 k-points, 1 k-point for the optics, 15 empty bands): 12 s on 4 vCPUs (Intel Xeon).", "Together these used 3.4 vCPU-minutes."]}}